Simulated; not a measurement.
{"material": "IrGa on 4H-SiC(0001)", "family": "contacts to silicon carbide", "design": {"semiconductor": "4H-SiC", "face": "(0001)", "contact": "IrGa"}, "name": "IrGa on 4H-SiC(0001)", "semiconductor": "4H-SiC", "semiconductor_face": "(0001)", "contact": "IrGa", "contact_structure": "relaxed from COD 1523837", "contact_space_group": "Pm-3m", "spin": "none, so any magnetic order is left out", "terminating_element": null, "segregated_element": null, "method": "Periodic cells of alternating semiconductor and contact, each with two interfaces and its own orientation of the contact, which takes the strain. The learned potential PET-MAD chose each cell's endings and arrangement. Our DFT code then relaxed all but the semiconductor's middle in r²SCAN (PAW, 480 eV). A barrier joins r²SCAN's Fermi level to the bulk's HSE06 band edges through the electrostatic potential in that middle, with spin–orbit coupling in the valence edge. It is the named face's, and the interface energy is the mean of that face's and the opposite one's. The interface energy is against the bulk semiconductor and the strained contact, whose strain energy is the learned potential's, at the chemical potentials given, which are in the middle of any range that is left free, and against the pure element for any added atoms. That with no reservoir has each cell at the potentials that favour it least, of those that the two crystals allow. A relaxation has settled once its forces are under 0.12 eV/Å and the next step promises under 0.03 eV, or once they are under 0.35 eV/Å and two steps have gained under 0.03 eV.", "check_against_measurements": {"summary": "This method failed its comparison with measurements on such contacts. Against 8 published barriers of cleanly laid or reacted contacts on bare 6H-SiC, it was 0.39 eV off (root mean square), and 0.18 eV too high on average. Seven more, on oxygen-covered 3C-SiC, were 0.71 eV too low. Over all 15, the difference between two contacts was 0.51 eV off, which is worse than the 0.41 eV of predicting none, and had the right sign in only 12 of 23 pairs that differ by 0.2 eV or more. Most compounds, and interface energies, are unchecked. The calculated gaps are 0.11 to 0.14 eV under the measured ones in Hara's thesis (Kyoto University). So these values are this method's, and aren't known to be a real contact's.", "properties": {}}, "notes": ["with one cell, the barrier is that of the arrangement found, and another search could give a different one", "on this polar face the barrier is rough, as the potential's slope in the semiconductor's middle is followed in a straight line to the face", "every interface is clean and at 0 K; the search lets the outer 3 to 4 Å of each crystal mix, which for a reactive metal can take up most or all of the contact, as that may be only 11 Å thick", "the search is short and can miss the lowest arrangement, and the barriers have no image lowering or band bending", "the k-mesh is shifted to leave out the zone's centre, so states at a band's very edge aren't sampled; a negative barrier means that the Fermi level lies in the band, and its size is rough", "VASP supplied the band edges' small steps from the k-mesh to the true extrema, and the spin–orbit shift", "the search could add or remove outer atoms, so the element that meets the contact needn't be the one that usually ends this face"], "electron_barrier_eV": 1.44, "hole_barrier_eV": 1.69, "hse06_band_gap_eV": 3.14, "interface_energy_J_per_m2": 1.0, "interface_energy_with_no_reservoir_J_per_m2": 1.47, "values_are": "means over the cells", "cells_without_a_result": 0, "barrier_standard_error_eV": 0.27, "barrier_standard_error_is": "from the 0.27 eV by which such a contact's cells usually scatter", "chemical_potentials_against_the_elements_eV": {"Si": -0.36, "C": -0.36, "Ir": -0.43, "Ga": -0.43}, "cells": [{"contact_face": "(111)", "contact_strains_percent": [-4.9, -4.9], "area_angstrom2": 57.4, "formula": "C63Ga29Ir27Si70", "electron_barrier_eV": 1.44, "hole_barrier_eV": 1.69, "interface_energy_J_per_m2": 1.0, "rough_electron_barrier_at_the_opposite_face_eV": 1.77, "k_mesh": [4, 4, 1], "largest_force_eV_per_angstrom": 0.055, "relaxation_settled": true, "thickest_mixed_layer_angstrom": 0.0, "contact_atoms": 56, "contact_atoms_over_3.6_angstrom_from_the_semiconductors": 36, "structure_from_the_learned_potential": {"lattice_angstrom": [[-1.538, 7.991, 0.0], [-6.152, -5.327, 0.0], [3.761, -0.837, 38.902]], "species": ["Ga", "Ga", "Ga", "Ga", "Ir", "Ir", "Ir", "Ir", "Ga", "Ga", "Ga", "Ga", "Ir", "Ir", "Ir", "Ir", "Si", "Si", "Si", "Si", "Si", "Si", "Si", "C", "C", "C", "C", "C", "C", "C", "Si", "Si", "Si", "Si", "Si", "Si", "Si", "C", "C", "C", "C", "C", "C", "C", "Si", "Si", "Si", "Si", "Si", "Si", "Si", "C", "C", "C", "C", "C", "C", "C", "Si", "Si", "Si", "Si", "Si", "Si", "Si", "C", "C", "C", "C", "C", "C", "C", "Si", "Si", "Si", "Si", "Si", "Si", "Si", "C", "C", "C", "C", "C", "C", "C", "Si", "Si", "Si", "Si", "Si", "Si", "Si", "C", "C", "C", "C", "C", "C", "C", "Si", "Si", "Si", "Si", "Si", "Si", "Si", "C", "C", "C", "C", "C", "C", "C", "Si", "Si", "Si", "Si", "Si", "Si", "Si", "C", "C", "C", "C", "C", "C", "C", "Si", "Si", "Si", "Si", "Si", "Si", "Si", "C", "C", "C", "C", "C", "C", "C", "Si", "Si", "Si", "Si", "Si", "Si", "Si", "Ir", "Ir", "Ga", "Ga", "Ir", "Ga", "Ga", "Ga", "Ga", "Ga", "Ga", "Ga", "Ir", "Ir", "Ir", "Ir", "Ga", "Ga", "Ga", "Ga", "Ir", "Ir", "Ir", "Ir", "Ga", "Ga", "Ga", "Ga", "Ir", "Ir", "Ir", "Ir", "Ga", "Ga", "Ga", "Ga", "Ir", "Ir", "Ir", "Ir"], "cartesian_positions_angstrom": [[-6.14, -0.879, -16.618], [-3.847, 5.752, -16.621], [-6.94, 3.115, -16.628], [-3.077, 1.776, -16.589], [-4.618, -2.664, -15.828], [-1.547, -0.042, -15.793], [-5.417, 1.358, -15.779], [-2.271, 4.013, -15.783], [-4.457, 3.608, -14.764], [-0.796, 2.044, -14.759], [-3.985, -0.341, -14.753], [-1.54, 6.217, -14.637], [-2.577, -2.06, -13.805], [-6.168, -1.206, -13.802], [-6.644, 3.256, -13.798], [-3.078, 1.772, -13.757], [-4.616, -2.666, -12.56], [-2.528, -0.072, -12.341], [-4.945, 2.218, -12.339], [-1.758, 3.169, -12.34], [-2.722, 5.328, -12.084], [-1.717, 7.688, -12.08], [-6.328, 0.303, -12.082], [-4.616, -2.666, -10.562], [-3.045, -0.024, -10.464], [-4.65, 2.645, -10.463], [-1.537, 2.7, -10.463], [-6.166, -0.009, -10.264], [-3.075, 5.341, -10.265], [-7.678, 2.652, -10.262], [-3.077, 1.773, -9.862], [-4.639, 4.427, -9.84], [-6.15, -3.526, -9.838], [-4.593, -0.907, -9.839], [-1.541, 4.429, -9.683], [-6.143, 1.776, -9.683], [-1.546, -0.883, -9.682], [-3.077, 1.774, -7.936], [-4.634, 4.43, -7.916], [-6.148, -3.532, -7.915], [-4.597, -0.904, -7.915], [-6.144, 1.774, -7.823], [-1.542, 4.431, -7.823], [-1.543, -0.883, -7.822], [-3.094, 3.541, -7.258], [-1.537, 0.906, -7.258], [-4.597, 0.874, -7.258], [-6.159, 3.56, -7.245], [-3.08, -1.79, -7.245], [-6.14, -1.776, -7.245], [-1.538, 6.214, -7.207], [-1.537, 0.898, -5.358], [-3.086, 3.547, -5.358], [-6.145, -1.775, -5.35], [-1.538, 6.215, -5.328], [-3.078, -1.782, -5.35], [-4.605, 0.881, -5.358], [-6.156, 3.556, -5.35], [-6.152, -3.549, -4.723], [-1.54, 4.434, -4.726], [-4.611, -0.89, -4.723], [-6.146, 1.776, -4.727], [-1.542, -0.884, -4.727], [-3.076, 1.775, -4.725], [-4.617, 4.437, -4.723], [-6.152, -3.552, -2.836], [-1.538, 4.44, -2.836], [-4.614, -0.888, -2.836], [-6.152, 1.776, -2.836], [-1.538, -0.888, -2.836], [-3.076, 1.776, -2.836], [-4.614, 4.44, -2.836], [-4.614, -2.664, -2.205], [-6.152, 0.0, -2.205], [-3.076, 0.0, -2.205], [-4.614, 2.664, -2.205], [0.0, 0.0, -2.205], [-1.538, 2.664, -2.205], [-3.076, 5.327, -2.205], [-4.614, -2.664, -0.312], [-6.152, 0.0, -0.312], [-3.076, 0.0, -0.312], [-4.614, 2.664, -0.312], [0.0, 0.0, -0.312], [-1.538, 2.664, -0.312], [-3.076, 5.327, -0.312], [-6.152, -3.552, 0.312], [-1.538, 4.44, 0.312], [-4.614, -0.888, 0.312], [-6.152, 1.776, 0.312], [-1.538, -0.888, 0.312], [-3.076, 1.776, 0.312], [-4.614, 4.44, 0.312], [-6.152, -3.552, 2.199], [-1.538, 4.44, 2.199], [-4.614, -0.888, 2.199], [-6.152, 1.776, 2.199], [-1.538, -0.888, 2.199], [-3.076, 1.776, 2.199], [-4.614, 4.44, 2.199], [-1.538, 0.888, 2.83], [-3.076, 3.552, 2.83], [-6.152, -1.776, 2.83], [-1.538, 6.215, 2.83], [-3.076, -1.776, 2.83], [-4.614, 0.888, 2.83], [-6.152, 3.552, 2.83], [-1.537, 0.89, 4.728], [-3.08, 3.555, 4.731], [-6.157, -1.772, 4.724], [-1.532, 6.222, 4.724], [-3.076, -1.78, 4.73], [-4.61, 0.882, 4.724], [-6.147, 3.555, 4.729], [-6.148, -3.546, 5.346], [-1.544, 4.448, 5.343], [-4.616, -0.898, 5.346], [-6.139, 1.779, 5.344], [-1.537, -0.889, 5.343], [-3.079, 1.777, 5.347], [-4.615, 4.44, 5.371], [-1.537, -0.887, 7.232], [-6.124, 1.783, 7.234], [-1.553, 4.457, 7.234], [-6.148, -3.545, 7.236], [-4.62, -0.912, 7.24], [-3.079, 1.777, 7.24], [-4.616, 4.44, 7.283], [-6.15, 0.003, 7.822], [-7.675, 2.663, 7.828], [-1.54, 2.674, 7.836], [-3.085, -0.008, 7.84], [-3.091, 5.346, 7.904], [-4.591, 2.672, 7.925], [-4.62, -2.682, 7.927], [-6.142, 0.015, 9.679], [-7.654, 2.66, 9.692], [-1.55, 2.691, 9.714], [-3.096, -0.024, 9.721], [-3.1, 5.377, 9.83], [-4.641, -2.705, 9.876], [-4.557, 2.679, 9.872], [-1.554, 4.465, 10.301], [-6.123, 1.79, 10.359], [-4.628, -0.907, 10.368], [-6.247, -3.607, 10.422], [-1.517, -0.779, 10.396], [-2.986, 1.716, 10.421], [-4.598, 4.472, 10.643], [-6.228, -0.052, 11.925], [-1.497, 0.822, 12.369], [-6.639, 3.019, 12.914], [-2.434, 6.103, 12.922], [-4.535, 4.546, 13.044], [-0.645, 3.128, 13.158], [-3.63, -0.849, 13.036], [-3.514, 2.24, 13.131], [-5.945, 0.454, 14.244], [-1.609, 0.397, 14.863], [-4.495, -2.602, 14.912], [-2.799, 4.374, 14.948], [-5.194, 2.648, 15.03], [-0.855, 2.759, 15.662], [-3.994, 0.001, 15.789], [-1.591, 6.623, 15.835], [-6.252, -0.476, 16.74], [-3.215, 2.276, 16.542], [-5.432, -4.415, 16.567], [-2.403, -1.736, 16.624], [-1.62, 0.536, 17.612], [-4.678, -2.216, 17.614], [-2.439, 4.464, 17.624], [-5.486, 1.755, 17.662], [-0.847, 2.732, 18.506], [-3.924, 0.035, 18.522], [-1.641, 6.707, 18.514], [-4.718, 3.989, 18.449], [-2.402, -1.75, 19.444], [-5.469, -4.378, 19.457], [-3.153, 2.281, 19.464], [-6.242, -0.389, 19.542], [-1.629, 0.486, 20.363], [-4.7, -2.171, 20.402], [-2.397, 4.489, 20.413], [-5.466, 1.832, 20.386], [-4.711, 4.044, 21.263], [-1.635, 6.733, 21.283], [-3.916, 0.053, 21.288], [-0.851, 2.698, 21.285]]}, "structure_relaxed_in_r2scan": {"lattice_angstrom": [[-1.538, 7.991, 0.0], [-6.152, -5.327, 0.0], [3.754, -0.874, 38.875]], "species": ["Ga", "Ga", "Ga", "Ga", "Ir", "Ir", "Ir", "Ir", "Ga", "Ga", "Ga", "Ga", "Ir", "Ir", "Ir", "Ir", "Si", "Si", "Si", "Si", "Si", "Si", "Si", "C", "C", "C", "C", "C", "C", "C", "Si", "Si", "Si", "Si", "Si", "Si", "Si", "C", "C", "C", "C", "C", "C", "C", "Si", "Si", "Si", "Si", "Si", "Si", "Si", "C", "C", "C", "C", "C", "C", "C", "Si", "Si", "Si", "Si", "Si", "Si", "Si", "C", "C", "C", "C", "C", "C", "C", "Si", "Si", "Si", "Si", "Si", "Si", "Si", "C", "C", "C", "C", "C", "C", "C", "Si", "Si", "Si", "Si", "Si", "Si", "Si", "C", "C", "C", "C", "C", "C", "C", "Si", "Si", "Si", "Si", "Si", "Si", "Si", "C", "C", "C", "C", "C", "C", "C", "Si", "Si", "Si", "Si", "Si", "Si", "Si", "C", "C", "C", "C", "C", "C", "C", "Si", "Si", "Si", "Si", "Si", "Si", "Si", "C", "C", "C", "C", "C", "C", "C", "Si", "Si", "Si", "Si", "Si", "Si", "Si", "Ir", "Ir", "Ga", "Ga", "Ir", "Ga", "Ga", "Ga", "Ga", "Ga", "Ga", "Ga", "Ir", "Ir", "Ir", "Ir", "Ga", "Ga", "Ga", "Ga", "Ir", "Ir", "Ir", "Ir", "Ga", "Ga", "Ga", "Ga", "Ir", "Ir", "Ir", "Ir", "Ga", "Ga", "Ga", "Ga", "Ir", "Ir", "Ir", "Ir"], "cartesian_positions_angstrom": [[-6.138, -0.872, -16.574], [-3.843, 5.756, -16.601], [-6.935, 3.113, -16.594], [-3.075, 1.774, -16.589], [-4.613, -2.665, -15.842], [-1.552, -0.036, -15.781], [-5.405, 1.362, -15.768], [-2.276, 4.003, -15.769], [-4.458, 3.611, -14.704], [-0.797, 2.057, -14.73], [-3.979, -0.344, -14.709], [-1.536, 6.227, -14.574], [-2.571, -2.077, -13.801], [-6.138, -1.193, -13.798], [-6.662, 3.283, -13.795], [-3.075, 1.775, -13.771], [-4.61, -2.664, -12.531], [-2.519, -0.068, -12.338], [-4.958, 2.215, -12.338], [-1.75, 3.179, -12.337], [-2.736, 5.312, -12.073], [-1.719, 7.703, -12.077], [-6.313, 0.3, -12.076], [-4.614, -2.665, -10.556], [-3.043, -0.022, -10.468], [-4.649, 2.643, -10.466], [-1.538, 2.7, -10.466], [-6.173, -0.011, -10.26], [-3.074, 5.347, -10.259], [-7.673, 2.648, -10.26], [-3.077, 1.774, -9.862], [-4.64, 4.429, -9.837], [-6.147, -3.528, -9.837], [-4.594, -0.906, -9.837], [-1.543, 4.426, -9.676], [-6.14, 1.776, -9.676], [-1.547, -0.879, -9.677], [-3.077, 1.775, -7.933], [-4.634, 4.432, -7.912], [-6.15, -3.532, -7.912], [-4.598, -0.901, -7.912], [-6.143, 1.775, -7.819], [-1.544, 4.43, -7.819], [-1.544, -0.88, -7.819], [-3.096, 3.542, -7.257], [-1.537, 0.908, -7.258], [-4.598, 0.875, -7.257], [-6.159, 3.562, -7.246], [-3.083, -1.788, -7.245], [-6.14, -1.776, -7.245], [-1.539, 6.214, -7.213], [-1.537, 0.9, -5.355], [-3.088, 3.546, -5.355], [-6.145, -1.775, -5.348], [-1.539, 6.215, -5.331], [-3.079, -1.783, -5.348], [-4.605, 0.881, -5.355], [-6.157, 3.556, -5.349], [-6.152, -3.548, -4.724], [-1.541, 4.435, -4.729], [-4.611, -0.891, -4.724], [-6.147, 1.776, -4.728], [-1.541, -0.884, -4.729], [-3.076, 1.775, -4.726], [-4.618, 4.437, -4.724], [-6.152, -3.552, -2.836], [-1.538, 4.44, -2.836], [-4.614, -0.888, -2.836], [-6.152, 1.776, -2.836], [-1.538, -0.888, -2.836], [-3.076, 1.776, -2.836], [-4.614, 4.44, -2.836], [-4.614, -2.664, -2.205], [-6.152, 0.0, -2.205], [-3.076, 0.0, -2.205], [-4.614, 2.664, -2.205], [0.0, 0.0, -2.205], [-1.538, 2.664, -2.205], [-3.076, 5.327, -2.205], [-4.614, -2.664, -0.312], [-6.152, 0.0, -0.312], [-3.076, 0.0, -0.312], [-4.614, 2.664, -0.312], [0.0, 0.0, -0.312], [-1.538, 2.664, -0.312], [-3.076, 5.327, -0.312], [-6.152, -3.552, 0.312], [-1.538, 4.44, 0.312], [-4.614, -0.888, 0.312], [-6.152, 1.776, 0.312], [-1.538, -0.888, 0.312], [-3.076, 1.776, 0.312], [-4.614, 4.44, 0.312], [-6.152, -3.552, 2.199], [-1.538, 4.44, 2.199], [-4.614, -0.888, 2.199], [-6.152, 1.776, 2.199], [-1.538, -0.888, 2.199], [-3.076, 1.776, 2.199], [-4.614, 4.44, 2.199], [-1.538, 0.888, 2.83], [-3.076, 3.552, 2.83], [-6.152, -1.776, 2.83], [-1.538, 6.215, 2.83], [-3.076, -1.776, 2.83], [-4.614, 0.888, 2.83], [-6.152, 3.552, 2.83], [-1.538, 0.892, 4.728], [-3.083, 3.555, 4.729], [-6.158, -1.772, 4.723], [-1.534, 6.223, 4.724], [-3.075, -1.778, 4.728], [-4.611, 0.884, 4.724], [-6.15, 3.558, 4.729], [-6.15, -3.544, 5.35], [-1.547, 4.448, 5.344], [-4.616, -0.897, 5.346], [-6.141, 1.782, 5.344], [-1.537, -0.886, 5.346], [-3.08, 1.779, 5.349], [-4.616, 4.443, 5.37], [-1.538, -0.882, 7.232], [-6.13, 1.786, 7.233], [-1.553, 4.456, 7.233], [-6.151, -3.542, 7.241], [-4.62, -0.904, 7.237], [-3.08, 1.78, 7.24], [-4.618, 4.446, 7.28], [-6.152, 0.006, 7.826], [-7.678, 2.668, 7.838], [-1.543, 2.676, 7.845], [-3.085, -0.003, 7.842], [-3.091, 5.35, 7.905], [-4.594, 2.675, 7.922], [-4.622, -2.676, 7.93], [-6.138, 0.021, 9.69], [-7.65, 2.677, 9.705], [-1.549, 2.695, 9.732], [-3.089, -0.018, 9.726], [-3.093, 5.38, 9.832], [-4.632, -2.692, 9.877], [-4.558, 2.686, 9.863], [-1.551, 4.465, 10.304], [-6.124, 1.803, 10.369], [-4.618, -0.897, 10.368], [-6.233, -3.586, 10.447], [-1.508, -0.78, 10.401], [-2.998, 1.726, 10.415], [-4.591, 4.474, 10.638], [-6.234, -0.058, 11.939], [-1.495, 0.798, 12.377], [-6.586, 3.022, 12.861], [-2.441, 6.137, 12.885], [-4.527, 4.586, 13.053], [-0.598, 3.108, 13.136], [-3.616, -0.83, 13.031], [-3.467, 2.3, 13.072], [-5.958, 0.442, 14.253], [-1.601, 0.407, 14.883], [-4.478, -2.57, 14.908], [-2.795, 4.398, 14.93], [-5.167, 2.637, 14.971], [-0.853, 2.758, 15.626], [-3.97, -0.033, 15.741], [-1.624, 6.61, 15.804], [-6.246, -0.471, 16.696], [-3.213, 2.26, 16.497], [-5.414, -4.431, 16.504], [-2.412, -1.769, 16.651], [-1.618, 0.517, 17.591], [-4.71, -2.238, 17.602], [-2.417, 4.423, 17.616], [-5.478, 1.736, 17.646], [-0.854, 2.691, 18.51], [-3.919, 0.006, 18.49], [-1.642, 6.68, 18.482], [-4.717, 3.97, 18.385], [-2.404, -1.787, 19.417], [-5.465, -4.421, 19.43], [-3.166, 2.242, 19.446], [-6.242, -0.424, 19.492], [-1.632, 0.454, 20.352], [-4.7, -2.209, 20.38], [-2.401, 4.45, 20.392], [-5.468, 1.799, 20.381], [-4.716, 4.01, 21.26], [-1.642, 6.696, 21.244], [-3.92, 0.009, 21.267], [-0.847, 2.657, 21.258]]}}], "notes_on_the_results": {"notes": ["the search could add or remove atoms at the chemical potentials given, as if from a reservoir, and the interface energy includes what that gained; had the two crystals been their only source, with pure elements left over, the same cells would give 1.47 J/m², or less if those elements reacted in turn"]}, "run_times": ["structure search with the learned potential PET-MAD (189 atoms): 1,073 s on 16 vCPUs (AMD EPYC).", "r²SCAN relaxation in our DFT code (189 atoms): 168 s on 16 vCPUs (AMD EPYC).", "r²SCAN single point in our DFT code (189 atoms): 604 s on 16 vCPUs (AMD EPYC)."]}